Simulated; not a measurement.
{"formula": "BPSe4", "space_group": "I222", "property": "band gap under pressure", "method": {"name": "r²SCAN+rVV10, from cells of slightly less and more volume with the shape and atoms relaxed, at 0 K", "program": "dft", "known_error": "In our tests of r²SCAN on nine mostly stiff crystals without moments, the gap's dE/d ln V was on average 1.0 eV from the measured one and its dE/dP 7 meV per GPa, though a soft crystal's error per GPa can be many times that."}, "notes": ["Its molecules, chains or layers are only weakly bound to one another, so the modulus, and any slope per GPa, is rough.", "The remaining notes are on the crystal's structure and ground state.", "The gap in r²SCAN+rVV10 is typically 20 to 30% too narrow, by our tests."], "caution": "Some of these results are doubtful; see the notes after them.", "values": {"gap_slope_with_pressure_meV_per_GPa": -231, "gap_slope_with_log_volume_eV": 3.04, "least_direct_gap_slope_with_log_volume_eV": 2.24, "hydrostatic_bulk_modulus_GPa": 13.2}, "structure": {"cell": {"a": 5.628, "b": 6.115, "c": 8.732}, "sites": [["B", "2a", 0, 0, 0], ["P", "2b", 0.5, 0, 0], ["Se", "8k", 0.2314, 0.1993, 0.1213]], "relaxed_in": "r²SCAN+rVV10", "starting_structure": "a calculated one from the Alexandria database"}, "ground_state": {"method": "r²SCAN+rVV10", "program": "dft", "energy_above_hull_meV_per_atom": 65, "band_gap_eV": 1.13, "magnetic_order": "none"}, "notes_on_the_results": {"notes": ["With 2% less and more volume (steps of 0.02 in ln V), and the shape and atoms relaxed, the pressure changes by +0.29 and −0.24 GPa, which is a bulk modulus of 13.2 GPa. Each 1% of volume changes a by 0.08%, b by 0.51% and c by 0.41%.", "The r²SCAN+rVV10 gap changes by −61 meV when squeezed and by +60 meV when stretched, so dE/d ln V is 3.04 eV and dE/dP is −231.2 meV per GPa.", "The least direct gap changes by −44 meV when squeezed and by +46 meV when stretched, so its dE/d ln V is 2.24 eV and its dE/dP is −170.4 meV per GPa.", "In this method a strain lowers the structure's energy, so it is mechanically unstable, and these results are for it with its symmetry kept."]}, "run_times": {"this_property": ["r²SCAN+rVV10 relaxation in a fixed cell, 6 runs (6 atoms, 288 k-points): from 4 s (1 step) to 11 s (4 steps) on 16 vCPUs, summing to 47 s.", "r²SCAN+rVV10 single point with band energies, 3 runs (6 atoms, 4×4×4 k-mesh, bands at 57 k-points): 11 s each on 4 vCPUs (Intel Xeon), summing to 33 s.", "Together these used 15 vCPU-minutes."]}}